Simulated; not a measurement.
{"formula": "MgBeS2", "space_group": "I-42d", "property": "effective masses", "method": {"name": "r²SCAN without spin–orbit coupling or phonons, as the bare bands' conductivity masses, averaged over each edge's carriers at 300 K", "program": "The DFT code and BoltzTraP2 26.3.1", "known_error": "In our tests against HSE06 with spin–orbit coupling, r²SCAN's mean masses were 8% off for the electrons of 12 semiconductors and 13% off for the holes of nine, which were mostly too light."}, "notes": ["A carrier's mass is the harmonic mean over directions.", "The distance to the next band is the least at one k-point, among the states within 0.1 eV of the edge.", "The remaining notes are on the crystal's structure and ground state.", "The gap in r²SCAN is typically 20 to 30% too narrow, by our tests."], "values": {"electron_mass_mₑ": 0.42, "electron_masses_by_direction_mₑ": {"in the ab plane": 0.39, "along c": 0.49}, "electron_density_of_states_mass_mₑ": 0.41, "effective_density_of_conduction_states_at_300_K_per_cm3": 6.7e+18, "conduction_bottom_at": "Γ", "distance_to_the_next_conduction_band_eV": 1.13, "hole_mass_mₑ": 1.1, "hole_masses_by_direction_mₑ": {"in the ab plane": 1.1, "along c": 1.0}, "hole_density_of_states_mass_mₑ": 1.5, "effective_density_of_valence_states_at_300_K_per_cm3": 4.8e+19, "valence_top_at": "Γ", "distance_to_the_next_valence_band_eV": 0.01}, "structure": {"cell": {"a": 5.361, "c": 10.105}, "sites": [["Mg", "4a", 0, 0, 0], ["Be", "4b", 0, 0, 0.5], ["S", "8d", 0.2986, 0.25, 0.125]], "relaxed_in": "r²SCAN", "starting_structure": "a calculated one from the Alexandria database"}, "ground_state": {"method": "r²SCAN", "program": "dft", "energy_above_hull_meV_per_atom": 63, "magnetic_order": "none"}, "run_times": {"this_property": ["r²SCAN single point with band energies, 3 runs (8 atoms, 75 k-points): from 8 s (bands at 38 k-points) to 18 s (bands at 174 k-points) on 4 vCPUs (AMD EPYC), summing to 35 s.", "r²SCAN single point with band energies, 3 runs (8 atoms, 75 k-points): from 7 s (bands at 255 k-points) to 10 s (bands at 320 k-points) on 16 vCPUs (AMD EPYC), summing to 25 s.", "BoltzTraP2, band interpolation and Boltzmann transport (8 atoms, 5 bands, 489 irreducible k-points): 19 s on 4 vCPUs (AMD EPYC).", "Together these used 10 vCPU-minutes."]}}